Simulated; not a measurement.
{"formula": "K2MnI2Br4", "space_group": "C2/m", "property": "orbital make-up of the electronic states", "method": {"name": "r²SCAN+U+rVV10 (U = 1.7 eV on Mn), with Löwdin's projections of the states", "program": "our DFT code", "known_error": "In our tests on eleven compounds of Cr to Ni, VASP's U, which acts on other orbitals than our DFT code's, gave the d states 1 to 9 points more of the valence edge, in one made the lowest empty state another band's, and moved the d states' centre up by up to 0.4 eV and the anion's p down by up to 0.6 in the five where those were compared, while another choice of orbitals often changes a share by 10 to 60% of itself."}, "notes": ["Our DFT code projects the states on free atoms' orbitals, made orthogonal by Löwdin's method, and our own script averages over energy, so counts and shares are approximate.", "A shell's centre is the mean energy of the middle 80% of its filled states, over all its element's atoms, and its marks are the means around their 10% and 90% points. Its count includes its share of the bonds, so a formally empty shell has one too.", "Energies are from the Fermi level, and states are counted down to −12 eV, or −17 for K 3p, I 5p and Br 4p. A shell may have gaps between its marks, so its centre is a mean and needn't be a level. Weight in a distant band can pull a mark far out, and the centre too.", "The U lowers the filled states of the shell that it acts on and raises the empty ones, so these figures depend on its size.", "Densities of states are of both spins, and are converged to about 5%, except beside narrow peaks and in dips. Those at the Fermi level are averaged over about 0.1 eV, so beside a steep edge they take in its tail.", "The empty d shell of K isn't projected on, though those of Ca, Sr and Ba are. So the other atoms' figures take in part of that weight, and can read up to about a fifth higher than they would beside one of those three.", "The rest of the states lies in shells that aren't named, such as most elements' outer s, or in no orbital, as between the atoms. Most metals' empty p shells aren't projected on, so their neighbours' counts and shares take in part of that weight.", "These states are calculated without spin–orbit coupling, which would split Br 4p and I 5p.", "The remaining notes are on the crystal's structure and ground state.", "r²SCAN+U+rVV10 can choose the wrong magnetic order, or give one to a crystal that really has none."], "caution": "The crystal's structure or ground state is in some doubt; see the notes after the results.", "values": {"filled_shells": {"K 3p": {"electrons_per_atom": 6.0, "centre_eV": -12.67, "lower_mark_eV": -12.7, "upper_mark_eV": -12.6}, "Mn 3d": {"electrons_per_atom": 5.2, "centre_eV": -4.11, "lower_mark_eV": -4.7, "upper_mark_eV": -2.0}, "I 5p": {"electrons_per_atom": 5.3, "centre_eV": -1.29, "lower_mark_eV": -3.3, "upper_mark_eV": -0.3}, "Br 4p": {"electrons_per_atom": 5.5, "centre_eV": -1.98, "lower_mark_eV": -3.7, "upper_mark_eV": -0.6}}, "states_at_the_fermi_level_per_eV_per_atom": 0.08, "mean_states_per_eV_per_atom_in_ranges_from_the_fermi_level": {"−1.5 to 0 eV": 1.12, "−0.3 to 0 eV": 0.62, "0 to 0.3 eV": 0.087, "0 to 1.5 eV": 0.15}, "shares_at_the_fermi_level_percent": {"I 5p": 60, "Br 4p": 35, "Mn 3d": 4, "the rest": 2}, "states_at_the_fermi_level_per_eV_per_atom_of_its_element": {"Mn 3d": 0.03, "I 5p": 0.21, "Br 4p": 0.062}}, "structure": {"cell": {"a": 12.163, "b": 7.409, "c": 7.968, "beta": 126.11}, "sites": [["K", "4i", 0.2558, 0, 0.76], ["Mn", "2a", 0, 0, 0], ["I", "4i", 0.2724, 0, 0.3315], ["Br", "8j", 0.041, 0.2371, 0.8206]], "relaxed_in": "r²SCAN+U+rVV10 (U = 1.7 eV on Mn)", "starting_structure": "a calculated one from the Alexandria database"}, "ground_state": {"method": "r²SCAN+U+rVV10", "program": "our DFT code", "energy_above_hull_meV_per_atom": 143, "magnetic_order": "ferromagnetic", "kind_of_order_is_decided_in_this_method": false}, "notes_on_the_results": {"notes": ["Within 1.5 eV of the Fermi level the density of states, per eV and atom and averaged over about 0.1 eV, is highest (1.66) at −0.45 eV. It stays above half of that from −2.33 to −0.18 eV, which reaches beyond those 1.5 eV. Within 1.5 eV of the Fermi level it is lowest (0.000) at the upper end of that range.", "The remaining notes are on the crystal's structure and ground state.", "The crystal's relaxation began in space group I4/mmm with 9 atoms in the primitive cell, and didn't keep that symmetry.", "The electrons with a U may settle in several states, and this is the lowest that a search found in this cell.", "The crystal comes out as a metal with its U, which suits insulators: a U favours moments, and an order of charges or orbitals that would open a gap can be missed.", "Spin–orbit coupling takes the ground state's density of states at the Fermi level from 0.08 to 0.11 per eV per atom."]}, "run_times": {"this_property": ["Our DFT code, r²SCAN+U+rVV10 single point with density of states (36 atoms, 6×6×6 k-mesh, 10×10×10 k-mesh for the density of states, spin-polarised): 32 min on 32 vCPUs (Intel Xeon)."]}}